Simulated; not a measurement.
{"stack_from_the_bottom_up": "Cu(111) | Al3Lu(111)", "subject": "The electrical resistance and the adhesion of a clean, sharp join of two conductors, as at the floor of a via in a chip's wiring.", "series": ["Sharp joins with Cu(111) (what changes is the other conductor, and with it the match of the lattices)", "Sharp joins with Al3Lu(111) (what changes is the other conductor, and with it the match of the lattices)"], "method": {"structure": "Plane-wave PAW r²SCAN in our DFT code, at 0 K, with a smooth cutoff centred on 450 eV and no spin–orbit coupling. The slab has 139 atoms and 89 Å², with vacuum beyond it and a dipole correction. Its crystals share one plane lattice, at which each bulk was relaxed along the normal. Each lead's outer planes keep that bulk's spacing, and the upper ones move as one block. The rest was relaxed with 12 k-points in the plane and 0.2 eV of Gaussian smearing, without spin.", "search": "The learned potentials PET-MAD-XS and PET-MAD proposed forms, in 360 relaxations and short anneals. Those varied each crystal's translation and twin, and the number of each lead's atoms at its face (by whole formula units), which come from or go to its bulk. 2 of 2 independent searches ended within 0.01 J/m² of PET-MAD's lowest. r²SCAN relaxed 6 forms, and the lowest that kept both leads' crystals whole is given, whose start PET-MAD had put 0.02 J/m² over its own. The faces, their terminations and orientation, and the repeat were chosen, and not searched. The interfaces were kept sharp, so mixing and reaction weren't tried.", "resistance": "Landauer transmission at zero bias between two semi-infinite perfect crystals, from plane-wave PAW DFT in our DFT code, in r²SCAN, PBEsol and LAK (the meta-GGA of Lebeda, Aschebrock and Kümmel), all on one structure. The junction's potential comes from a slab of 267 atoms, with about 15 Å or more of each crystal, k-points that span 38 Å or more, a Gaussian smearing of 0.1 eV and no search for lower electronic states. Each crystal's potential comes from a bulk run of its own. The plane waves fade out smoothly around 450 eV in r²SCAN, 360 eV in PBEsol and 570 eV in LAK. The conductance per area, G, is averaged over the electrons' energies at 300 K, with the atoms at rest, and is summed over 74 inequivalent k-points in r²SCAN, on a fixed mesh of 12×12. With G₁ and G₂ the perfect crystals' ballistic conductances, the specific resistance is 1/G − (1/G₁ + 1/G₂)/2, a formula that takes the arriving electrons' directions to be randomised. 1 fΩ m² is 10⁻¹⁵ Ω m².", "adhesion": "The work of adhesion parts two materials. A bare lead is left with a perfect, pure face, for which any atoms come from or go to its bulk. Each half keeps the stack's plane lattice, and was shaken and relaxed by r²SCAN, with no search for reconstructions. The energies are single points with 22 k-points and 0.15 eV of smearing, extrapolated to none, each with a search for lower electronic states, which tries other magnetic orders in r²SCAN only. PBEsol and RPBE use r²SCAN's structures, scaled evenly to their own mean volume of the two leads."}, "checks_and_errors": {"resistance": "This method missed its lab check. On sharp joins of 27 pairs of elemental metals, the main method differed from the resistances measured in cold, mostly sputtered multilayers by a factor of 1.8 on average, with 16 too high, and several off by over threefold. A magnet counted by a quarter of the sum of its two spins' resistances. Without the 4 pairs that mix most in those samples the mean factor was 1.6. Where two pairs' measurements differ by over 75%, it ordered them rightly 83% of the time. Through a layer of h-BN it was many orders of magnitude under the one measurement, whose transferred sheet may not have been in clean contact. We found no usable measurement for a conducting liner, a residue or a compound's join. As a second code, SIESTA with TBtrans repeated 88 of our smaller junctions in PBEsol, on the same structures and by the same formula. Of those, 53 had a liner or residue, and 81 were drawn at random. It gave no result on 2 more. It hadn't finished 2 more. Our DFT code's whole resistance differed from SIESTA's by a median 1.9%, and by at most 17%.", "adhesion": "Works of adhesion missed our lab check, on 12 similar pairs, nearly all with Cu. Clean cells at 0 K differed from the measurements, most of which were made hot, by 99% of their size on average (10 too high).", "our_tests_of_these_stacks": "In 12 stacks, longer leads with refined k-points moved the resistance by under 4%, but by 9% through graphene. In eight, denser k-points moved the work by under 1%. Relaxing 4 Å more of each lead moved the work by up to 3%, and the resistance by up to 4% in six joins and by 5, 9 and 21% through three crystalline films. In 12 joins drawn at random, a search of twice the effort from another seed found a form over 0.01 J/m² lower once, by 0.02 J/m². Another orientation can change both values far more. ", "limits": "A real join is often rough, mixed or contaminated. A small repeat has no widely spaced misfit dislocations, and fixes the crystals' orientation and strain."}, "layers_in_r²SCAN": {"lower Cu": {"crystal": "fcc", "surface_cells": 16, "principal_strains_in_the_plane_percent": [0.4, 0.4], "strain_along_the_normal_percent": -0.3}, "upper Al3Lu": {"crystal": "L12", "surface_cells": 3, "principal_strains_in_the_plane_percent": [-0.4, -0.4], "strain_along_the_normal_percent": 0.1, "least_angle_between_its_closest_rows_and_those_of_the_crystal_below_deg": 30}, "atoms_added_to_the_lower_and_the_upper_lead's_perfect_face": [-1, 0]}, "resistance": {"by_method": {"r²SCAN": {"specific_resistance_fOhm_m2": 1.43, "conductance_per_fOhm_m2": 0.3562, "perfect_crystal's_ballistic_conductance_per_fOhm_m2": {"lower Cu": 1.12, "upper Al3Lu": 0.536}, "percent_of_channels_reflected": {"lower Cu": 68.1, "upper Al3Lu": 33.6}, "percent_that_must_reflect_for_want_of_a_channel_at_the_same_wavevector_of_this_cell": {"lower Cu": 52.0, "upper Al3Lu": 0.0}, "change_in_the_resistance_on_every_other_k_point_percent": 5.1}, "PBEsol": {"specific_resistance_fOhm_m2": 1.37, "conductance_per_fOhm_m2": 0.3713, "perfect_crystal's_ballistic_conductance_per_fOhm_m2": {"lower Cu": 1.11, "upper Al3Lu": 0.572}, "percent_of_channels_reflected": {"lower Cu": 66.7, "upper Al3Lu": 35.0}, "percent_that_must_reflect_for_want_of_a_channel_at_the_same_wavevector_of_this_cell": {"lower Cu": 49.0, "upper Al3Lu": 0.0}, "change_in_the_resistance_on_every_other_k_point_percent": 4.9}, "LAK": {"specific_resistance_fOhm_m2": 1.44, "conductance_per_fOhm_m2": 0.3539, "perfect_crystal's_ballistic_conductance_per_fOhm_m2": {"lower Cu": 1.11, "upper Al3Lu": 0.535}, "percent_of_channels_reflected": {"lower Cu": 68.3, "upper Al3Lu": 33.9}, "percent_that_must_reflect_for_want_of_a_channel_at_the_same_wavevector_of_this_cell": {"lower Cu": 52.0, "upper Al3Lu": 1.0}, "change_in_the_resistance_on_every_other_k_point_percent": 4.7}}, "range_across_methods_as_percent_of_their_mean": 5.2, "what_it_adds_to_a_via_of_10_by_10_nm_in_r²SCAN_ohm": 14.3, "specific_resistance_if_the_join_scattered_every_electron_at_random_from_r²SCAN's_leads_fOhm_m2": 1.38}, "adhesion": {"lower Cu | upper Al3Lu": {"work_of_adhesion_J_m2": {"r²SCAN": 2.59, "PBEsol": 2.74, "RPBE": 1.99}, "work_functions_of_the_parted_faces_in_r²SCAN_eV": {"lower half": 4.82, "upper half": 4.23}}}, "other_low_forms": [{"r²SCAN_energy_over_the_given_form_J_m2": 0.009, "atoms_added_to_the_lower_and_the_upper_lead's_perfect_face": [0, 0], "r²SCAN_specific_resistance_fOhm_m2": 1.54}], "bonds_and_charges_in_r²SCAN": {"lower Cu | upper Al3Lu": {"spacing_of_the_two_first_layers_A": 2.19, "their_ranges_of_heights_A": [0.21, 0.45], "pairs_of_the_two_materials": {"Cu-Al": {"shortest_A": 2.38, "within_3.04_A": {"per_nm2": 23.5, "mean_A": 2.54}}, "Cu-Lu": {"shortest_A": 2.76, "within_3.32_A": {"per_nm2": 13.4, "mean_A": 2.92}}}, "atoms_at_the_interface": {"lower Cu": {"Cu": {"atoms": 15, "mean_bader_charge_e": -0.35}}, "upper Al3Lu": {"Lu": {"atoms": 3, "mean_bader_charge_e": 1.3}, "Al": {"atoms": 9, "mean_bader_charge_e": 0.14}}}}, "the leads' deeper relaxed planes": {"lower Cu": {"Cu": {"atoms": 32, "mean_bader_charge_e": 0.0}}, "upper Al3Lu": {"Lu": {"atoms": 6, "mean_bader_charge_e": 1.16}, "Al": {"atoms": 18, "mean_bader_charge_e": -0.39}}}, "net_bader_charge_e_per_nm2": {"lower Cu": -6.0, "upper Al3Lu": 6.0}}, "structure": {"about": "The relaxed slab. Its first 32 atoms and its next 24 are perfect crystal, which the lower and the upper lead continue.", "cell_A": [[10.1516, 0.0, 0.0], [-5.0758, 8.7915, 0.0], [0.0, 0.0, 34.0]], "atoms_A": [["Cu", 5.076, 2.931, 8.559], ["Cu", 3.807, 5.128, 8.559], ["Cu", 2.538, 7.326, 8.559], ["Cu", 6.345, 0.733, 8.559], ["Cu", 7.614, 2.931, 8.559], ["Cu", 6.345, 5.128, 8.559], ["Cu", 5.076, 7.326, 8.559], ["Cu", 8.883, 0.733, 8.559], ["Cu", 0.0, 2.931, 8.559], ["Cu", -1.269, 5.128, 8.559], ["Cu", -2.538, 7.326, 8.559], ["Cu", 1.269, 0.733, 8.559], ["Cu", 2.538, 2.931, 8.559], ["Cu", 1.269, 5.128, 8.559], ["Cu", 0.0, 7.326, 8.559], ["Cu", 3.807, 0.733, 8.559], ["Cu", 3.807, 3.663, 6.5], ["Cu", 2.538, 5.861, 6.5], ["Cu", 1.269, 8.059, 6.5], ["Cu", 5.076, 1.465, 6.5], ["Cu", 6.345, 3.663, 6.5], ["Cu", 5.076, 5.861, 6.5], ["Cu", 3.807, 8.059, 6.5], ["Cu", 7.614, 1.465, 6.5], ["Cu", -1.269, 3.663, 6.5], ["Cu", -2.538, 5.861, 6.5], ["Cu", -3.807, 8.059, 6.5], ["Cu", 0.0, 1.465, 6.5], ["Cu", 1.269, 3.663, 6.5], ["Cu", 0.0, 5.861, 6.5], ["Cu", -1.269, 8.059, 6.5], ["Cu", 2.538, 1.465, 6.5], ["Lu", 5.077, 1.454, 24.173], ["Lu", 0.001, 4.385, 24.173], ["Lu", 5.077, 7.315, 24.173], ["Al", 5.077, 4.385, 24.173], ["Al", 0.001, 7.315, 24.173], ["Al", 0.001, 1.454, 24.173], ["Al", 2.539, 2.92, 24.173], ["Al", -2.537, 5.85, 24.173], ["Al", 2.539, 8.781, 24.173], ["Al", 7.615, 2.92, 24.173], ["Al", 2.539, 5.85, 24.173], ["Al", -2.537, 8.781, 24.173], ["Lu", 8.461, 1.454, 26.578], ["Lu", 3.385, 4.385, 26.578], ["Lu", -1.691, 7.315, 26.578], ["Al", -1.691, 4.385, 26.578], ["Al", 3.385, 7.315, 26.578], ["Al", 3.385, 1.454, 26.578], ["Al", 5.923, 2.92, 26.578], ["Al", 0.847, 5.85, 26.578], ["Al", -4.229, 8.781, 26.578], ["Al", 0.847, 2.92, 26.578], ["Al", 5.923, 5.85, 26.578], ["Al", 0.847, 8.781, 26.578], ["Cu", 8.917, 0.67, 14.785], ["Cu", 7.628, 2.905, 14.614], ["Cu", 6.339, 5.135, 14.823], ["Cu", 1.263, 0.714, 14.825], ["Cu", 0.005, 2.897, 14.706], ["Cu", -1.293, 5.131, 14.706], ["Cu", -2.6, 7.317, 14.785], ["Cu", 3.773, 0.711, 14.705], ["Cu", 2.548, 2.947, 14.614], ["Cu", 1.287, 5.141, 14.706], ["Cu", -0.023, 7.321, 14.612], ["Cu", 6.376, 0.706, 14.704], ["Cu", 5.079, 2.959, 14.705], ["Cu", 3.837, 5.179, 14.784], ["Cu", 2.551, 7.318, 14.825], ["Cu", 7.637, 1.433, 12.64], ["Cu", 6.348, 3.681, 12.644], ["Cu", 5.089, 5.872, 12.728], ["Cu", 3.818, 8.028, 12.73], ["Cu", 0.002, 1.433, 12.687], ["Cu", -1.26, 3.659, 12.635], ["Cu", -2.559, 5.862, 12.687], ["Cu", -3.831, 8.052, 12.73], ["Cu", 2.512, 1.447, 12.644], ["Cu", 1.26, 3.66, 12.635], ["Cu", -0.001, 5.844, 12.635], ["Cu", -1.302, 8.044, 12.64], ["Cu", 5.076, 1.456, 12.674], ["Cu", 3.817, 3.686, 12.639], ["Cu", 2.557, 5.865, 12.687], ["Cu", 1.292, 8.034, 12.644], ["Cu", 6.347, 2.194, 10.613], ["Cu", 5.079, 4.401, 10.605], ["Cu", 3.815, 6.589, 10.63], ["Cu", 2.546, 8.779, 10.605], ["Cu", -1.26, 2.192, 10.605], ["Cu", -2.533, 4.398, 10.6], ["Cu", -3.811, 6.595, 10.63], ["Cu", 5.072, 8.779, 10.629], ["Cu", 1.26, 2.193, 10.601], ["Cu", 0.0, 4.391, 10.589], ["Cu", -1.274, 6.582, 10.605], ["Cu", 2.527, -0.008, 10.605], ["Cu", 3.805, 2.194, 10.613], ["Cu", 2.535, 4.398, 10.605], ["Cu", 1.274, 6.58, 10.6], ["Cu", 5.076, -0.007, 10.613], ["Lu", 5.076, 1.454, 17.027], ["Lu", 0.0, 4.385, 17.032], ["Lu", 5.076, 7.316, 16.582], ["Al", 5.064, 4.376, 16.884], ["Al", 0.069, 7.314, 16.992], ["Al", -0.01, 1.465, 16.886], ["Al", 2.502, 2.857, 16.995], ["Al", -2.523, 5.854, 16.887], ["Al", 7.612, 0.003, 16.887], ["Al", 7.58, 2.981, 16.995], ["Al", 2.535, 5.837, 16.887], ["Al", -2.523, 8.776, 16.887], ["Lu", 8.455, 1.466, 19.353], ["Lu", 3.379, 4.373, 19.352], ["Lu", -1.674, 7.315, 19.352], ["Al", -1.706, 4.397, 19.361], ["Al", 3.412, 7.315, 19.243], ["Al", 3.371, 1.442, 19.359], ["Al", 5.919, 2.937, 19.359], ["Al", 0.867, 5.855, 19.36], ["Al", -4.242, 8.756, 19.243], ["Al", 0.844, 2.902, 19.361], ["Al", 5.91, 5.875, 19.242], ["Al", 0.867, 8.776, 19.358], ["Lu", 1.686, 1.443, 21.73], ["Lu", 6.761, 4.396, 21.73], ["Lu", 1.705, 7.315, 21.729], ["Al", 1.696, 4.383, 21.769], ["Al", -3.398, 7.315, 21.741], ["Al", 6.772, 1.456, 21.768], ["Al", -0.848, 2.918, 21.77], ["Al", 4.239, 5.864, 21.743], ["Al", -0.845, 8.778, 21.77], ["Al", 4.227, 2.921, 21.77], ["Al", -0.845, 5.853, 21.77], ["Al", 4.239, 8.766, 21.743]]}, "run_times": ["r²SCAN relaxation of a bulk crystal, in our DFT code (1 atoms): 5 s on 8 vCPUs (AMD EPYC).", "r²SCAN relaxation of a bulk crystal, in our DFT code (4 atoms): 24 s on 16 vCPUs (Intel Xeon).", "r²SCAN relaxation of the bulk crystals on their common plane lattice, in our DFT code (4 atoms): 138 s on 16 vCPUs (Intel Xeon).", "search for the stack's forms with the learned potentials PET-MAD-XS and PET-MAD, 2 runs (140 atoms): 455 to 544 s each on 16 vCPUs (AMD EPYC).", "r²SCAN relaxation of the stack, in our DFT code, 4 runs (140 atoms): 241 to 928 s each on 32 vCPUs (AMD EPYC, Intel Xeon).", "r²SCAN relaxation of the stack, in our DFT code, 2 runs (138 to 139 atoms): 410 to 1,641 s each on 16 vCPUs (AMD EPYC, Intel Xeon).", "r²SCAN single point of a strained bulk crystal, in our DFT code (1 atoms): 20 s on 16 vCPUs (AMD EPYC).", "r²SCAN single point, in our DFT code, 2 runs (139 to 140 atoms): 2,466 to 2,852 s each on 32 vCPUs (Intel Xeon).", "r²SCAN relaxation of one of the parted halves, in our DFT code, 2 runs (60 to 80 atoms): 107 to 132 s each on 16 vCPUs (AMD EPYC 9755, Intel Xeon 6975P-C).", "r²SCAN single point, in our DFT code, 2 runs (60 to 80 atoms): 640 to 1,006 s each on 16 vCPUs (AMD EPYC 9R45, Intel Xeon).", "PBEsol relaxation of a bulk crystal, in our DFT code (1 atoms): 5 s on 8 vCPUs (AMD EPYC).", "PBEsol relaxation of a bulk crystal, in our DFT code (4 atoms): 20 s on 16 vCPUs (Intel Xeon).", "PBEsol single point, in our DFT code, 2 runs (60 to 80 atoms): 399 to 870 s each on 16 vCPUs (AMD EPYC 9755).", "RPBE relaxation of a bulk crystal, in our DFT code (1 atoms): 5 s on 8 vCPUs (AMD EPYC).", "RPBE relaxation of a bulk crystal, in our DFT code (4 atoms): 26 s on 16 vCPUs (Intel Xeon 6975P-C).", "RPBE single point, in our DFT code, 2 runs (60 to 80 atoms): 463 to 481 s each on 16 vCPUs (AMD EPYC, Intel Xeon).", "PBEsol single point, in our DFT code (139 atoms): 34 s on one H100.", "RPBE single point, in our DFT code (139 atoms): 35 s on one H100.", "PBEsol single point of a strained bulk crystal, in our DFT code (1 atoms): 17 s on 16 vCPUs (AMD EPYC 9755).", "RPBE single point of a strained bulk crystal, in our DFT code (1 atoms): 12 s on 16 vCPUs (Intel Xeon 6975P-C).", "r²SCAN transmission in our DFT code, 2 runs (267 to 268 atoms): 2,095 to 4,588 s each on 32 vCPUs (AMD EPYC, Intel Xeon).", "PBEsol transmission in our DFT code (267 atoms): 2,297 s on 32 vCPUs (AMD EPYC).", "LAK transmission in our DFT code (267 atoms): 6,895 s on 32 vCPUs (AMD EPYC).", "r²SCAN transmission in our DFT code (268 atoms): 1,269 s on one H100."]}